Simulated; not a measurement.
{"material": "amorphous SiO₂/largely crystalline HfO₂ with an oxide layer of 75% Sm and 25% Ti", "family": "dipole layers between amorphous silica and largely crystalline hafnia", "design": {"dopant": "Ti", "codopant": "Sm", "share": 75}, "added_cations_1e14_per_cm2": {"Sm": 5.44, "Ti": 1.81}, "method": "Learned potentials made this structure. NEP89 quenched the two films, and PET-MAD relaxed them, and then, with every mass set to 25 u, melted the middle of the stack at 5000 K, held it at 3200 K for 4.5 ps, cooled it to 1400 K in 9 ps and then to 100 K, and relaxed it. r²SCAN in our DFT code at 500 eV (PAW, Γ point, dipole correction) then relaxed it for up to 12 steps, towards 0.12 eV/Å. Atoms tagged 0 stayed where the potentials put them, and those tagged 2 moved as one body. The undoped stacks' and crystalline oxides' values were calculated beforehand in our DFT code, with the same PAW files. A threshold shift is the vacuum step of a blank, which is the same stack with a layer of HfO₂, less this stack's. The learned potential is poor for open 4f shells, so it melted Y in place of Sm, and only the DFT relaxation tells the two apart. There Sm is trivalent, with its 4f electrons held in the core, so their levels are left out of the gap.", "check_against_measurements": "This method missed its check: for six elements, differences between mean shifts were 0.32 V off, where 0.25 was allowed and predicting no change gives 0.44. That supports a large change's direction, and not its size. The other quantities are unchecked. No measured shift was compared for Sm. Measured with Ti alone, in other stacks: about +0.25 V for 1 nm of its oxide (Maeng et al., Applied Physics Letters 96, 082905, 2010).", "limits": "There is no silicon channel, gate metal or fixed charge, and the layer was put at the interface by hand. The potentials have no explicit long-range electrostatics. PET-MAD's energies favour large dipoles more than r²SCAN's do, so it probably exaggerates differences between layers. The slab's free faces can set its gap. The melt's height is fixed by an assumed volume for each oxide, which the added thickness mostly repeats.", "note": "This is one small glass. Its step scatters from glass to glass by 0.6 to 1.2 V, depending on the layer, so only the mean of many is a prediction. A state's shares are as our DFT code divides it among the atoms, and another division would give other shares.", "caution": "Some of these results are doubtful; see the notes after them.", "zero_of_the_shifts": "The blank only adds HfO₂ to HfO₂, which should shift nothing, yet its vacuum step lies 0.26 ± 0.05 V from that of the stack with no layer, for an unknown cause. So the zero of these shifts is unsure by about that much, and those from the blank were mostly more negative than the measured ones.", "threshold_shift_of_all_cells_V": {"mean": -0.375, "standard_error": 0.073, "cells": 128, "mean_from_the_stack_with_no_layer": -0.11}, "r2SCAN": {"vacuum_step_hafnia_less_silica_eV": -1.624, "slab_gap_eV": 3.798, "highest_filled_state_shares": {"Si": 0.01, "O": 0.93, "Hf": 0.04, "Sm": 0.01, "Ti": 0.0}, "lowest_empty_state_shares": {"Si": 0.0, "O": 0.29, "Hf": 0.26, "Sm": 0.02, "Ti": 0.42}, "threshold_shift_V": 0.251, "largest_force_left_eV_per_angstrom": 0.485, "dopants": {"Sm": {"effective_coordination_number": 5.24, "oxygen_bond_angstrom": 2.308, "share_of_its_oxygens_on_Si": 0.29, "share_of_its_oxygens_on_Hf": 0.65}, "Ti": {"effective_coordination_number": 4.16, "oxygen_bond_angstrom": 1.867, "share_of_its_oxygens_on_Si": 0.4, "share_of_its_oxygens_on_Hf": 0.5}}, "Si_O_Si_bridges": 43, "oxygens_on_one_Si": 10, "O_O_bonds": 0}, "structure_from_the_learned_potentials": {"cell_angstrom": [10.5, 10.5, 29.0], "elements": "Si Si Si O Si O Si O O O O Si Si Si Si O O Si O Si Si O O Si O Si O O Si O O Si O Si O Si Si O Si Si Si O O O O O O O O Si O O O O Si O O O O O O O O O O O O O O O O O O Hf Hf O O O O O O O O O Hf O O O O O O O O Hf O O O Hf O Hf O O Hf O Hf Hf Hf O O O Hf O O Hf Hf O O Hf O O Hf Hf O O O Hf Hf O O Hf Hf O Hf O O O O Hf Hf O O Hf O O Sm O O Sm Sm O O Sm O O O O O O O Sm Sm Ti O Ti O", "tags": "101111000111011101011101101001101000010001110000010101001001000001010111211112112111222122212111221211221122222222112222112121111211212112121221111111111111111111111", "positions_angstrom": [[2.958, 6.294, 11.288], [4.583, 10.281, 6.051], [5.95, 6.903, 11.201], [2.845, 0.857, 9.774], [1.002, 7.253, 13.12], [6.618, 3.133, 10.836], [7.96, 3.932, 8.437], [3.571, 0.845, 5.293], [2.392, 4.998, 7.555], [1.714, 2.392, 11.732], [5.841, 6.862, 9.585], [9.787, 4.731, 13.495], [2.43, 1.911, 5.81], [2.118, 0.9, 11.204], [5.347, 2.212, 10.45], [4.384, 2.615, 11.753], [4.439, 0.126, 7.654], [1.971, 3.604, 12.754], [9.932, 1.533, 7.309], [7.65, 4.288, 11.289], [10.175, 10.119, 10.107], [4.436, 6.651, 11.829], [4.771, 2.489, 8.832], [9.738, 9.065, 14.744], [10.366, 6.093, 12.855], [3.667, 1.329, 8.456], [3.093, 6.202, 9.683], [2.744, 3.464, 5.382], [8.448, 7.494, 6.608], [7.364, 1.86, 19.387], [2.899, 0.136, 12.352], [3.612, 7.319, 6.338], [2.067, 6.877, 14.237], [7.721, 10.218, 5.87], [0.664, 5.128, 5.689], [2.115, 6.365, 8.387], [6.062, 6.389, 8.077], [0.599, 0.274, 11.234], [2.249, 4.91, 5.93], [8.604, 1.15, 8.163], [9.87, 1.815, 5.706], [2.878, 3.044, 14.047], [0.206, 8.613, 13.49], [9.581, 8.604, 10.434], [9.361, 3.34, 5.368], [0.924, 1.578, 5.241], [7.606, 2.42, 7.978], [9.434, 7.773, 7.886], [8.337, 8.736, 5.567], [10.385, 8.031, 9.1], [4.711, 6.505, 7.216], [5.648, 0.66, 10.605], [7.852, 10.403, 7.482], [0.62, 9.502, 8.892], [9.651, 4.77, 6.112], [9.295, 4.494, 7.684], [0.722, 6.663, 9.156], [6.132, 10.405, 5.524], [3.072, 6.178, 5.282], [9.199, 4.904, 14.967], [4.128, 8.732, 5.752], [7.008, 7.414, 7.302], [8.808, 6.131, 5.778], [6.715, 4.896, 8.066], [2.352, 7.602, 7.348], [1.86, 7.416, 11.717], [8.712, 0.802, 5.126], [5.828, 3.723, 14.059], [2.51, 1.845, 7.437], [9.077, 0.728, 9.651], [6.895, 5.664, 11.663], [8.518, 4.301, 9.929], [8.626, 1.714, 23.8], [3.084, 6.788, 19.744], [8.374, 0.073, 19.738], [4.118, 8.691, 20.019], [4.429, 0.136, 18.051], [8.596, 3.465, 21.846], [9.771, 3.329, 18.129], [9.764, 5.23, 20.17], [0.942, 8.7, 23.874], [5.978, 6.543, 15.681], [7.267, 4.998, 19.876], [4.527, 5.164, 20.244], [4.751, 5.202, 22.33], [8.63, 8.706, 23.81], [8.594, 10.454, 21.854], [4.279, 3.671, 18.124], [5.871, 3.456, 22.034], [3.381, 1.707, 23.812], [8.599, 6.964, 21.845], [6.763, 7.078, 18.559], [0.626, 6.959, 22.045], [3.073, 3.438, 19.779], [3.914, 8.629, 16.744], [1.808, 3.283, 18.163], [3.382, 8.698, 23.8], [7.34, 6.956, 23.427], [4.504, 1.77, 20.137], [10.006, 5.21, 22.332], [6.394, 9.407, 16.531], [9.518, 8.687, 20.059], [7.335, 3.46, 23.426], [3.347, 6.936, 21.852], [0.136, 8.733, 18.07], [5.388, 8.618, 18.209], [10.006, 8.705, 22.343], [3.341, 10.459, 21.856], [3.342, 3.447, 21.847], [3.38, 5.193, 23.806], [10.007, 1.708, 22.339], [0.94, 1.708, 23.869], [0.937, 5.208, 23.864], [7.338, 10.458, 23.434], [4.34, 10.333, 15.673], [1.945, 1.704, 19.948], [0.619, 3.458, 22.048], [2.091, 10.454, 23.444], [6.191, 8.703, 23.858], [0.62, 10.455, 22.06], [8.598, 3.43, 19.707], [8.456, 6.798, 19.701], [6.185, 5.207, 23.856], [8.279, 8.329, 14.604], [8.627, 5.214, 23.797], [0.543, 1.616, 18.333], [5.761, 5.252, 18.568], [6.751, 9.623, 19.338], [9.802, 1.714, 20.223], [2.09, 6.95, 23.437], [2.777, 3.166, 16.373], [9.547, 6.896, 18.074], [4.75, 1.707, 22.336], [1.598, 7.393, 18.579], [6.188, 1.713, 23.859], [9.551, 0.09, 18.108], [5.316, 0.806, 13.895], [4.758, 8.702, 22.334], [3.216, 0.127, 19.686], [5.866, 10.457, 22.05], [1.579, 10.182, 18.548], [2.09, 3.454, 23.435], [5.872, 6.952, 22.036], [1.968, 5.14, 19.883], [3.534, 6.834, 15.697], [4.416, 1.954, 16.054], [4.303, 6.646, 18.145], [0.616, 5.258, 18.078], [7.152, 4.699, 15.379], [9.703, 0.159, 14.618], [6.759, 3.95, 17.372], [5.658, 1.952, 18.055], [2.497, 4.896, 12.0], [2.583, 10.286, 15.054], [1.233, 1.862, 16.283], [8.629, 4.027, 12.559], [0.543, 3.672, 13.536], [5.068, 8.78, 14.305], [6.396, 8.307, 11.754], [5.011, 9.872, 12.202], [1.098, 0.922, 14.185], [6.564, 8.228, 15.166], [2.34, 5.096, 16.396], [4.721, 2.478, 13.576], [10.47, 8.628, 16.139]]}, "structure_after_r2SCAN": {"cell_angstrom": [10.5, 10.5, 29.0], "elements": "Si Si Si O Si O Si O O O O Si Si Si Si O O Si O Si Si O O Si O Si O O Si O O Si O Si O Si Si O Si Si Si O O O O O O O O Si O O O O Si O O O O O O O O O O O O O O O O O O Hf Hf O O O O O O O O O Hf O O O O O O O O Hf O O O Hf O Hf O O Hf O Hf Hf Hf O O O Hf O O Hf Hf O O Hf O O Hf Hf O O O Hf Hf O O Hf Hf O Hf O O O O Hf Hf O O Hf O O Sm O O Sm Sm O O Sm O O O O O O O Sm Sm Ti O Ti O", "tags": "101111000111011101011101101001101000010001110000010101001001000001010111211112112111222122212111221211221122222222112222112121111211212112121221111111111111111111111", "positions_angstrom": [[2.921, 6.354, 11.209], [4.583, 10.281, 6.051], [5.959, 6.758, 11.234], [2.852, 0.666, 9.688], [0.824, 7.304, 12.889], [6.82, 2.745, 10.852], [7.96, 3.932, 8.437], [3.571, 0.845, 5.293], [2.392, 4.998, 7.555], [1.837, 2.591, 11.219], [5.934, 6.934, 9.613], [9.912, 4.757, 13.336], [2.43, 1.911, 5.81], [2.088, 1.004, 11.054], [5.423, 2.033, 10.391], [4.451, 2.468, 11.629], [4.439, 0.126, 7.654], [2.062, 3.562, 12.482], [9.932, 1.533, 7.309], [7.584, 4.093, 11.303], [10.132, 10.138, 10.096], [4.373, 6.85, 11.697], [4.771, 2.489, 8.832], [9.472, 8.933, 14.447], [10.247, 6.112, 12.514], [3.667, 1.329, 8.456], [3.138, 6.212, 9.627], [2.744, 3.464, 5.382], [8.448, 7.494, 6.608], [7.238, 1.758, 19.169], [2.763, 0.275, 12.286], [3.612, 7.319, 6.338], [1.701, 6.838, 14.096], [7.721, 10.218, 5.87], [0.664, 5.128, 5.689], [2.115, 6.365, 8.387], [6.062, 6.389, 8.077], [0.548, 0.413, 11.164], [2.249, 4.91, 5.93], [8.604, 1.15, 8.163], [9.87, 1.815, 5.706], [2.888, 2.914, 13.74], [0.035, 8.69, 13.169], [9.578, 8.613, 10.437], [9.361, 3.34, 5.368], [0.924, 1.578, 5.241], [7.606, 2.42, 7.978], [9.434, 7.773, 7.886], [8.337, 8.736, 5.567], [10.382, 8.049, 9.097], [4.711, 6.505, 7.216], [5.597, 0.446, 10.362], [7.852, 10.403, 7.482], [0.591, 9.534, 8.885], [9.651, 4.77, 6.112], [9.295, 4.494, 7.684], [0.736, 6.685, 9.167], [6.132, 10.405, 5.524], [3.072, 6.178, 5.282], [9.584, 4.904, 14.899], [4.128, 8.732, 5.752], [7.008, 7.414, 7.302], [8.808, 6.131, 5.778], [6.715, 4.896, 8.066], [2.352, 7.602, 7.348], [1.832, 7.495, 11.583], [8.712, 0.802, 5.126], [6.05, 3.193, 13.922], [2.51, 1.845, 7.437], [9.018, 0.727, 9.658], [6.551, 5.31, 11.61], [8.456, 4.309, 9.958], [8.482, 1.544, 23.354], [2.962, 6.607, 19.249], [8.246, -0.034, 19.3], [4.063, 8.512, 19.571], [4.167, -0.038, 17.531], [8.452, 3.295, 21.4], [9.64, 3.134, 17.67], [9.651, 5.076, 19.729], [0.798, 8.53, 23.428], [5.914, 6.32, 14.962], [7.15, 4.857, 19.5], [4.409, 4.964, 19.806], [4.607, 5.032, 21.884], [8.486, 8.536, 23.364], [8.449, 10.283, 21.408], [4.226, 3.402, 17.655], [5.726, 3.286, 21.588], [3.236, 1.537, 23.366], [8.455, 6.794, 21.399], [6.61, 6.924, 18.193], [0.482, 6.789, 21.599], [2.977, 3.259, 19.317], [3.696, 8.386, 16.439], [1.71, 3.086, 17.739], [3.238, 8.527, 23.354], [7.196, 6.785, 22.98], [4.396, 1.552, 19.697], [9.862, 5.04, 21.886], [6.13, 9.061, 15.87], [9.327, 8.538, 19.628], [7.191, 3.29, 22.98], [3.203, 6.766, 21.406], [-0.013, 8.585, 17.685], [5.288, 8.43, 17.684], [9.862, 8.535, 21.897], [3.197, 10.289, 21.41], [3.198, 3.277, 21.4], [3.236, 5.023, 23.36], [9.863, 1.538, 21.892], [0.796, 1.538, 23.423], [0.793, 5.038, 23.418], [7.194, 10.287, 22.988], [4.078, 10.025, 15.276], [1.849, 1.537, 19.542], [0.474, 3.288, 21.602], [1.947, 10.284, 22.998], [6.047, 8.533, 23.412], [0.476, 10.285, 21.614], [8.494, 3.319, 19.264], [8.342, 6.617, 19.271], [6.041, 5.036, 23.41], [8.213, 7.918, 14.345], [8.483, 5.044, 23.351], [0.43, 1.454, 17.948], [5.657, 5.033, 18.174], [6.588, 9.763, 18.53], [9.699, 1.56, 19.783], [1.946, 6.78, 22.991], [2.697, 2.904, 15.976], [9.368, 6.765, 17.619], [4.606, 1.537, 21.89], [1.464, 7.25, 18.136], [6.044, 1.543, 23.413], [9.41, -0.04, 17.693], [5.261, 0.371, 13.538], [4.614, 8.531, 21.888], [3.096, -0.063, 19.246], [5.722, 10.287, 21.604], [1.412, 10.011, 18.195], [1.946, 3.284, 22.989], [5.728, 6.782, 21.59], [1.878, 4.966, 19.351], [3.484, 6.608, 15.228], [4.305, 1.671, 15.511], [4.195, 6.373, 17.662], [0.468, 5.083, 17.37], [7.354, 4.571, 15.002], [9.232, 0.008, 14.329], [6.779, 3.805, 17.022], [5.685, 1.603, 17.614], [2.613, 4.977, 11.982], [2.275, 10.02, 14.812], [1.066, 1.702, 15.897], [8.522, 4.097, 12.662], [0.57, 3.636, 13.116], [4.537, 8.438, 13.91], [6.477, 7.99, 12.116], [4.689, 9.564, 11.817], [0.781, 0.679, 13.867], [6.342, 7.991, 14.358], [2.262, 4.794, 15.876], [4.76, 2.117, 13.475], [10.332, 8.553, 15.772]]}, "notes_on_the_results": {"known_limit": "Where our DFT code holds a lanthanide's 4f shell in the core, it uses pslibrary's PAW files with an added f projector. That projector was set by agreement with VASP, so a repeat in VASP isn't wholly independent. "}, "run_times": ["melt and quench of 2 cells with the learned potential PET-MAD, 64 runs (165 atoms): 2,816 to 5,030 s each on 4 vCPUs (AMD EPYC, Intel Xeon).", "r²SCAN relaxation in our DFT code, 128 runs (165 atoms): 167 to 1,316 s each on 16 vCPUs (AMD EPYC, Intel Xeon).", "HSE06 single point in our DFT code, 4 runs (165 atoms): 504 to 948 s each on 16 vCPUs (AMD EPYC, Intel Xeon)."]}